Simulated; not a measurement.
{"formula": "Ti2IrPdCu2Al2", "space_group": "P-4m2", "property": "orbital make-up of the electronic states", "method": {"name": "r²SCAN, with Löwdin's projections of the states", "program": "our DFT code", "known_error": "In our tests on 61 crystals, our DFT code and VASP agreed within 0.05 eV on a centre and 1 point on a share nine times in ten, but another choice of orbitals often changes a share by 10 to 60% of itself, and typically moves a centre by 0.1 eV, or by 0.3 for an early metal's d and 0.7 for a metal's p."}, "notes": ["Our DFT code projects the states on free atoms' orbitals, made orthogonal by Löwdin's method, and our own script averages over energy, so counts and shares are approximate.", "A shell's centre is the mean energy of the middle 80% of its filled states, over all its element's atoms, and its marks are the means around their 10% and 90% points. Its count includes its share of the bonds, so a formally empty shell has one too.", "Energies are from the Fermi level, and states are counted down to −12 eV, or −17 for Ti 3d and Al 3p. A shell may have gaps between its marks, so its centre is a mean and needn't be a level. Weight in a distant band can pull a mark far out, and the centre too.", "Densities of states are of both spins, and are converged to about 5%, except beside narrow peaks and in dips. Those at the Fermi level are averaged over about 0.1 eV, so beside a steep edge they take in its tail.", "The rest of the states lies in shells that aren't named, such as most elements' outer s, or in no orbital, as between the atoms. Most metals' empty p shells aren't projected on, so their neighbours' counts and shares take in part of that weight.", "These states are calculated without spin–orbit coupling, which would split Ir 5d."], "structure": {"cell": {"a": 4.3, "c": 6.088}, "sites": [["Ti", "2g", 0, 0.5, 0.2435], ["Ir", "1a", 0, 0, 0], ["Pd", "1c", 0.5, 0.5, 0.5], ["Cu", "1b", 0.5, 0.5, 0], ["Cu", "1d", 0, 0, 0.5], ["Al", "2g", 0, 0.5, 0.7501]], "relaxed_in": "r²SCAN", "starting_structure": "a calculated one from the Open Quantum Materials Database"}, "values": {"filled_shells": {"Ti 3d": {"electrons_per_atom": 2.9, "centre_eV": -2.31, "lower_mark_eV": -5.4, "upper_mark_eV": -0.2}, "Ir 5d": {"electrons_per_atom": 8.1, "centre_eV": -3.5, "lower_mark_eV": -5.3, "upper_mark_eV": -1.7}, "Pd 4d": {"electrons_per_atom": 9.2, "centre_eV": -4.14, "lower_mark_eV": -5.5, "upper_mark_eV": -2.5}, "Cu 3d": {"electrons_per_atom": 9.7, "centre_eV": -3.46, "lower_mark_eV": -4.5, "upper_mark_eV": -2.3}, "Al 3p": {"electrons_per_atom": 2.7, "centre_eV": -3.55, "lower_mark_eV": -6.4, "upper_mark_eV": -0.6}}, "states_at_the_fermi_level_per_eV_per_atom": 0.57, "mean_states_per_eV_per_atom_in_ranges_from_the_fermi_level": {"−1.5 to 0 eV": 0.57, "−0.3 to 0 eV": 0.67, "0 to 0.3 eV": 0.46, "0 to 1.5 eV": 0.64}, "shares_at_the_fermi_level_percent": {"Ti 3d": 55, "Al 3p": 15, "Cu 3d": 11, "Ir 5d": 9, "Pd 4d": 3, "the rest": 8}, "states_at_the_fermi_level_per_eV_per_atom_of_its_element": {"Ti 3d": 1.24, "Ir 5d": 0.41, "Pd 4d": 0.12, "Cu 3d": 0.25, "Al 3p": 0.33}}, "ground_state": {"method": "r²SCAN", "program": "our DFT code", "energy_above_hull_meV_per_atom": 25, "magnetic_order": "none"}, "notes_on_the_results": {"notes": ["Within 1.5 eV of the Fermi level the density of states, per eV and atom and averaged over about 0.1 eV, is highest (1.51) at the upper end of that range. Within 1.5 eV of the Fermi level it is lowest (0.15) at +0.45 eV."]}, "run_times": {"this_property": ["Our DFT code, r²SCAN single point with density of states (8 atoms, 384 k-points, 2,475-point k-mesh for the density of states): 73 s on 4 vCPUs (AMD EPYC)."]}}